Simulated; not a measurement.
{"formula": "Y3Mg3CuSn2", "space_group": "P-62m", "property": "Mössbauer parameters", "of": {"nucleus": "119Sn"}, "method": {"name": "r²SCAN", "program": "dft", "known_error": "In our tests its isomer shifts missed 27 measured ones by 0.12 mm/s on average, and its splittings were typically a quarter off, and too large for tin(II)."}, "notes": ["The parameters are for atoms at rest. Velocities are for the γ ray of 23.87 keV. The splitting has the sign of eQVzz, for the excited level's tabulated quadrupole moment Q of −132 mb (Stone, IAEA, INDC(NDS)-0833, 2021).", "The isomer shift is against CaSnO₃ or SnO₂, from the density at the nucleus by a straight line that is fitted to the measured shifts of 27 sites. How well it ranks similar crystals hasn't been tested.", "Spin–orbit coupling is left out, which can move the gradients at and beside Sn. In our tests it moved some heavy elements' by next to nothing, and Bi's in Bi₂Se₃ by over half."], "values": {"sites": {"Sn": {"isomer_shift_mm_per_s": 1.76, "quadrupole_splitting_mm_per_s": 0.73, "Vzz_1e21_V_per_m2": -8.81, "asymmetry": 0, "Vzz_axis": "along c"}}}, "structure": {"cell": {"a": 7.466, "c": 4.437}, "sites": [["Y", "3f", 0.4041, 0, 0], ["Mg", "3g", 0.7671, 0, 0.5], ["Cu", "1a", 0, 0, 0], ["Sn", "2d", "1/3", "2/3", 0.5]], "relaxed_in": "r²SCAN", "starting_structure": "a guess, made by putting other elements into another crystal's structure, and relaxing or resizing it with learned potentials"}, "ground_state": {"method": "r²SCAN", "program": "dft", "energy_above_hull_meV_per_atom": 0, "magnetic_order": "none"}, "notes_on_the_results": {"notes": ["By Löwdin's projections, Sn's valence shell holds 1.43 s and 3.73 p electrons, of which the p orbital along the axis of Vzz holds 1.24 electrons, and the two across it 1.24 each on average. These counts move charge from anions to cations, so they compare only between sites with like neighbours, and to about 0.03 electron. In our tests an imbalance of under 0.2 electron followed the gradient poorly. In a few test crystals an s electron was worth about +3.6 mm/s of shift, and a p electron −0.4."]}, "run_times": {"this_property": ["r²SCAN single point with electric field gradients (9 atoms, 2,299 k-points): 22 s on 16 vCPUs (AMD EPYC).", "r²SCAN single point with electric field gradients (9 atoms, 1,134 k-points): 43 s on 4 vCPUs (AMD EPYC).", "r²SCAN single point (9 atoms, 539 k-points): 46 s on 4 vCPUs (AMD EPYC).", "Together these used 12 vCPU-minutes."]}}